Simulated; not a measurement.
{"material": "amorphous Hf₇₀Ta₁₆Si₁₄ oxide", "nominal_atomic_percent": {"Hf": 22.73, "O": 67.53, "Si": 4.55, "Ta": 5.19}, "how_its_cells_were_made": "The learned potential PET-MAD-S 1.6 cooled 6 melts of about 100 atoms (starting temperature 4300 to 4400 K) at 94 to 97 K/ps, with its pressure corrected to DFT's, to 45% of their starting temperature, and then to 300 K in a few ps. VASP, in r²SCAN+rVV10 without spin, then relaxed each glass's atoms and volume at 0 K. Springs kept the hot anions from pairing. So fast a quench leaves more disorder than a real glass has, and the composition may really crystallise or unmix.", "cell": "Number 1 of 6. One cell's values scatter about the glass's.", "atoms_in_the_cell": {"Hf": 23, "O": 69, "Si": 4, "Ta": 6}, "structure": {"method": "A learned potential's quench, last relaxed in r²SCAN+rVV10 by our DFT code.", "cubic_cell_side_angstrom": 10.82, "positions_angstrom": {"Hf": [[7.19, 5.63, 3.63], [0.62, 5.22, 10.63], [4.4, 8.79, 3.59], [8.75, 7.62, 9.01], [9.32, 2.71, 8.82], [9.75, 7.32, 4.97], [4.2, 2.3, 10.71], [1.92, 0.88, 8.34], [7.38, 9.42, 5.87], [9.59, 3.19, 1.91], [3.01, 1.24, 3.13], [0.38, 5.66, 7.5], [9.69, 6.83, 1.79], [7.87, 2.53, 5.64], [9.71, 0.09, 10.45], [10.17, 0.17, 6.72], [3.39, 7.05, 0.97], [10.14, 10.36, 3.21], [1.14, 8.75, 8.94], [6.95, 8.53, 0.92], [4.08, 4.74, 4.6], [4.12, 9.78, 6.73], [7.14, 6.08, 6.68]], "O": [[7.73, 4.5, 5.48], [3.15, 5.91, 6.06], [4.69, 8.25, 7.89], [8.07, 10.0, 3.81], [7.14, 1.62, 4.04], [9.83, 9.38, 9.05], [0.87, 9.9, 7.32], [9.11, 1.13, 2.32], [5.94, 2.07, 6.41], [5.97, 10.39, 7.26], [1.35, 0.03, 2.81], [9.63, 2.48, 6.67], [7.49, 2.89, 8.02], [1.88, 4.95, 8.79], [7.41, 8.06, 7.34], [9.35, 6.39, 7.01], [2.98, 9.97, 8.41], [3.3, 2.86, 1.8], [3.01, 8.51, 5.39], [0.78, 3.7, 1.54], [10.28, 4.41, 8.92], [9.62, 2.22, 0.03], [4.16, 2.52, 4.47], [3.85, 10.68, 4.22], [10.44, 0.69, 4.81], [2.54, 4.93, 3.35], [6.95, 8.63, 9.7], [0.74, 6.73, 1.11], [1.87, 7.34, 7.63], [9.51, 9.15, 5.86], [5.56, 8.94, 5.21], [10.54, 1.12, 8.65], [7.33, 6.15, 8.95], [5.54, 4.31, 3.11], [7.68, 3.86, 2.15], [1.61, 2.45, 3.89], [7.42, 7.01, 2.2], [3.24, 0.46, 1.1], [9.63, 5.02, 0.78], [3.87, 3.72, 6.52], [7.92, 10.35, 0.89], [5.69, 5.87, 5.07], [5.48, 3.83, 0.47], [10.64, 9.9, 1.2], [10.8, 6.92, 9.3], [3.64, 1.04, 6.87], [2.3, 8.45, 10.63], [5.87, 9.7, 2.37], [5.9, 1.76, 1.8], [1.14, 1.59, 6.59], [9.66, 3.09, 4.03], [8.82, 7.77, 0.25], [8.1, 0.73, 9.27], [1.1, 10.6, 10.1], [5.37, 5.81, 7.64], [4.4, 3.55, 9.06], [8.09, 0.47, 6.55], [3.99, 6.26, 9.67], [10.19, 8.31, 3.25], [0.7, 4.32, 6.08], [2.63, 5.1, 0.7], [4.4, 6.94, 2.75], [2.48, 2.11, 9.74], [0.8, 6.88, 5.5], [5.17, 7.76, 0.26], [9.33, 5.82, 3.55], [7.71, 7.24, 4.99], [2.8, 8.72, 2.17], [5.37, 1.1, 9.59]], "Si": [[2.28, 7.25, 6.05], [6.11, 3.41, 1.86], [2.29, 4.12, 1.99], [4.37, 2.23, 6.06]], "Ta": [[5.61, 7.27, 9.11], [1.85, 10.0, 1.05], [6.62, 1.11, 8.23], [3.72, 4.94, 8.2], [7.2, 0.41, 2.58], [0.34, 2.7, 5.22]]}}, "density": {"method": "The volume that VASP's r²SCAN+rVV10 gave after the learned potential's quench.", "known_error": "It was 4% from the measured density (root mean square) in 45 oxide glasses and dense films.", "g_per_cm3": 8.4}, "thermal_conductivity": {"method": "Calculated by the harmonic theory of Allen and Feldman, in r²SCAN+rVV10 without spin, by our plane-wave PAW DFT code. That relaxed the cell's atoms again at its volume, to 0.003 eV/Å, and found its force constants by perturbation theory, at 500 eV and Γ. They were interpolated to 4×4×4 wavevectors, with the long-ranged forces of the Born charges. A mode's diffusivity sums its couplings to the others by the heat flux, and we gave that sum's delta function a Gaussian's standard deviation of 1.1 meV, which is four spacings of the lower half of the modes. The modes have Bose–Einstein statistics, and the structure is frozen at every temperature. Anharmonicity, the long free paths of sound waves, any electrons' heat and a film's interfaces are left out.", "known_error": "It usually reads low, and it failed its check on films. For about 55 bulk oxide glasses at room temperature, it gave a median 0.8 of the measured value, and 0.65 to 1.1 for eight in ten. About a quarter of those were measured as diffusivities, which we multiplied by our own heat capacities. For 19 oxide and nitride films the median was 0.8 too, but that range was 0.5 to 1.6, and it predicted the changes between one laboratory's films no better than assuming none. In–Zn and In–Ga–Zn oxides read 0.45 to 0.75, and no oxide of Hf or Zr could be checked. Other temperatures are nearly unchecked, and the cold values can be much lower still, as Si₃N₄'s was at 100 K.", "at_300_k_w_per_m_k": 0.788, "along_x_y_and_z_at_300_k_w_per_m_k": [0.76, 0.749, 0.854], "by_temperature_w_per_m_k": {"100 K": 0.382, "150 K": 0.531, "200 K": 0.644, "250 K": 0.727, "300 K": 0.788, "400 K": 0.865, "500 K": 0.909, "600 K": 0.936}}, "dielectric_response": {"method": "Perturbation theory in r²SCAN+rVV10 by our DFT code, on a shifted 2×2×2 mesh, with the ions' part from the harmonic modes at Γ. One soft mode can dominate that part in a cell.", "known_error": "These weren't themselves checked against measurements. In 356 oxide cells both constants were a median 2% above those of a method in VASP, whose static constant erred by about 25% against measured oxides. That one was 1.6 to 1.8 times too high for five of nine films with much La or Zr, and only 0.4 to 0.6 of the four highest measured constants, those of Nb₂O₅, SrTa₂O₆, LaLuO₃ and a bismuth borate.", "electronic_dielectric_constant": 4.16, "static_dielectric_constant": 16.1, "mean_born_charges_e": {"Hf": 5.05, "O": -2.39, "Si": 3.62, "Ta": 5.67}}, "run_times": ["r²SCAN+rVV10 relaxation, perturbation theory with a field and Allen–Feldman sums in our DFT code (102 atoms): 809 s on 16 vCPUs (AMD EPYC)."]}